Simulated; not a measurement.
{"formula": "Rb4YAc3O8", "space_group": "R-3m", "property": "relaxed structure and formation energy", "method": {"name": "r²SCAN", "program": "dft", "known_error": "On oxides and halides in our tests, it missed measured formation enthalpies by 0.07 eV per atom and volumes by 1% on average."}, "notes": ["A learned potential took the relaxation's first steps, and DFT finished it. No distortion of lower symmetry was looked for, except any that an order of spins or orbitals brings, so the crystal may be unstable against one.", "The values with spin–orbit coupling rest on a further run, with no atom moved. All the others leave it out.", "The hull is built from a list of measured and predicted phases of these elements, in the same method. Most of those were relaxed by a learned potential and then loosely by DFT, which in a few left the potential's cell as it was.", "In our tests the cohesive energies of 22 transition metals missed by 0.4 eV per atom on average, and a compound carries its elements' errors in proportion.", "A label such as Rb1 counts that element's sites, in the structure's order.", "The formation energy is relative to bcc Rb, hcp Y (ferromagnetic in r²SCAN, unlike the real metal; the moments lower that metal by about 40 meV per Y atom), fcc Ac and O₂ molecules.", "Our list of phases has no other structure of this formula, so none was compared.", "Actinium has no stable isotope, so this crystal is radioactive.", "The gap in r²SCAN is typically 20 to 30% too narrow, by our tests.", "With spin–orbit coupling a gap in r²SCAN is usually too narrow, so it needn't be nearer the real one than the gap without."], "caution": "Some of these results are doubtful; see the notes after them.", "values": {"formation_energy_eV_per_atom": -2.771, "energy_above_hull_meV_per_atom": 28, "cohesive_energy_eV_per_atom": 5.3, "band_gap_eV": 3.37, "density_g_per_cm3": 6.34, "volume_Å3_per_atom": 20.29, "magnetic_order": "none", "formation_energy_with_spin_orbit_eV_per_atom": -2.771, "band_gap_with_spin_orbit_eV": 3.1, "dimensions_of_bonding": 3, "is_polar": false, "nearest_neighbours_Å": {"Y–O": 2.37, "Ac–O": 2.51, "Rb–O": 2.98}, "neighbours": {"Rb1": "6 O at 3.11 Å [RbO₆ octahedron, angles 80 to 100°]", "Rb2": "6 O (4 at 2.98 and 2 at 2.99 Å) [RbO₆ octahedron, angles 73 to 107°]", "Y": "6 O at 2.37 Å [YO₆ octahedron, angles 83 to 97°]", "Ac": "6 O (2 at 2.51 and 4 at 2.55 Å) [AcO₆ octahedron, angles 76 to 104°]", "O1": "3 Ac at 2.51 Å and 3 Rb at 2.99 Å", "O2": "1 Y at 2.37 Å, 2 Ac at 2.55 Å and 3 Rb (2 at 2.98 and 1 at 3.11 Å)"}, "shortest_distances_of_other_pairs_Å": {"Rb–Rb": 3.78, "Y–Ac": 3.78, "Ac–Ac": 3.78, "Rb–Y": 3.94, "Rb–Ac": 3.94}, "lowest_mixture_of_other_formulas": [{"formula": "RbAcO2", "space_group": "R-3m", "share_of_atoms": 0.75, "formation_energy_eV_per_atom": -2.748, "structure_is_by_analogy": true}, {"formula": "RbYO2", "space_group": "R-3m", "share_of_atoms": 0.25, "formation_energy_eV_per_atom": -2.955, "structure_is_from": "the Materials Project"}], "energy_above_that_mixture_meV_per_atom": 28}, "structure": {"cell": {"a": 7.554, "c": 19.709}, "sites": [["Rb", "3a", 0, 0, 0], ["Rb", "9e", 0.5, 0, 0], ["Y", "3b", 0, 0, 0.5], ["Ac", "9d", 0.5, 0, 0.5], ["O", "6c", 0, 0, 0.2298], ["O", "18h", 0.1569, 0.8431, 0.5606]], "relaxed_in": "r²SCAN", "before_relaxation": {"source": "a calculated one from the Alexandria database", "space_group": "R-3m", "cell": {"a": 7.598, "c": 19.916}, "sites": [["Rb", "3a", 0, 0, 0], ["Rb", "9e", 0.5, 0, 0], ["Y", "3b", 0, 0, 0.5], ["Ac", "9d", 0.5, 0, 0.5], ["O", "6c", 0, 0, 0.229], ["O", "18h", 0.1577, 0.8423, 0.5603]]}}, "notes_on_the_results": {"notes": ["Through its 6 O, Y shares edges with 6 Ac. Through its 6 O, Ac shares edges with 2 Y and 4 Ac. That count leaves out Rb.", "No moments survive from a start with parallel spins.", "Whether the band gap is direct is left open, since the calculated cell is nearly 4 copies of a smaller one, whose bands it folds together."]}, "run_times": {"relaxation_and_ground_state": ["The learned potential PET-MAD, first guess at the structure, which DFT may not use (16 atoms): 9 s on 4 vCPUs (AMD EPYC).", "r²SCAN single point, 3 runs (16 atoms): from 10 s (25 k-points) to 50 s (3×3×3 k-mesh, spin-polarised) on 4 vCPUs (Intel Xeon), summing to 98 s.", "r²SCAN relaxation (16 atoms, 3×3×3 k-mesh, 7 steps): 1.9 min on 4 vCPUs (Intel Xeon).", "r²SCAN single point with band energies, 2 runs (16 atoms, 3×3×3 k-mesh): 15 s (bands at 3 k-points) and 29 s (bands at 39 k-points) on 4 vCPUs (Intel Xeon).", "r²SCAN+SOC single point with band energies, 2 runs (16 atoms, 25 k-points): 38 s (bands at 8 k-points) and 3.0 min (with a search for the band edges over many further k-points) on 16 vCPUs (Intel Xeon).", "Together these used 76 vCPU-minutes."]}}